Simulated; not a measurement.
{"reaction": "[Hf(vinyl)4]2 → 2 Hf(vinyl)4", "what": "Splitting the dimer of tetravinylhafnium, in the gas", "ligands": {"vinyl": "vinyl"}, "about": "Each species is calculated as one uncharged molecule in vacuum, in its lowest form found, whatever its form in a real solid, liquid or vapour. Molecules are chosen to fill series, and some have never been made.", "series": ["Splitting the dimer of M(vinyl)4, in the gas", "Splitting the dimer of HfZ4, in the gas"], "method": {"program": "The DFT code, in Gaussian basis sets, with all electrons and scalar relativity (X2C).", "structures": "Shapes, conformers and spins were searched with the learned potential OrbMol-v2. The lowest few of each spin were then relaxed in PBE0-D3(BJ), which also gave the harmonic vibrations. That used x2c-TZVPPall on C and H, and the energies' basis on other atoms.", "energies": "Single points on those structures, each with a search for lower electronic states, in x2c-TZVPPall (quadruple zeta from K on) with added diffuse functions, and with no counterpoise correction. Open shells are unrestricted, and so is a singlet where that lowers it. Each species has the spin that is lowest in ωB97M-V, which is the main method. ωB97M(2) is a double hybrid.", "thermal_terms": "An ideal gas at 1 bar, of rigid rotors with PBE0-D3(BJ)'s unscaled harmonic vibrations. The entropy of modes under about 100 cm⁻¹ is damped by Grimme's formula. Only one conformer counts, so entropies and free energies of floppy molecules are rough. All the methods share these terms, and the spin–orbit shift.", "charges_and_bond_orders": "Intrinsic charges and spin populations come from the DFT code's own form of intrinsic atomic orbitals, and bond orders are Wiberg–Mayer indices in similar orbitals.", "spin_orbit_coupling": "Its shift is that of self-consistent two-component PBE0, in a triple-zeta basis with spin–orbit core potentials on heavy atoms. A light degenerate radical has its first-order lowering instead, and a free F, Cl or Br atom has its hydride's shift plus that lowering (an atom's from the DFT code's built-in PBE atom)."}, "check_against_measurements": "This reaction counts as unchecked, as the check had too few cases like it. On 20 measured enthalpies of splitting dimers (halides of Li, Na, K, Al, Ga, In, Sn and Fe, and Al2Me6), ωB97M-V is off by a mean of 5 kJ/mol (3.1%), and passes the marks that were set beforehand.", "check_of_the_search": "Of 139 random reactions that were searched again, with 2.5 times the effort and other random starts, 0 of 263 species and 2 of 32 saddles came out over 4 kJ/mol lower. The largest fall in a barrier was 41 kJ/mol (13%). The reaction enthalpies moved by a mean of 0.1 kJ/mol (0.04%). That leaves out 1 whose repeat hadn't ended.", "products_less_reactants": {"enthalpy_at_298_K_kJ_per_mol": {"ωB97M-V": 64.0, "PBE0-D3(BJ)": 64.1, "r²SCAN-D4": 49.0, "ωB97M(2)": 74.3}, "agreement": "The 4 values agree on its sign. They span 25 kJ/mol, or 39% of ωB97M-V's.", "its_parts_kJ_per_mol": {"ωB97M-V electronic energy": 73.9, "spin–orbit shift": 0.0, "PBE0-D3(BJ) zero-point energy": -13.4, "heating to 298 K": 3.5}, "PBE0-D3(BJ)_entropy_at_298_K_J_per_mol_K": 227, "ωB97M-V_Gibbs_energy_at_1_bar_kJ_per_mol": {"298 K": -4, "500 K": -48, "700 K": -89}, "D3(BJ)_dispersion's_part_of_PBE0's_value_kJ_per_mol": 47.3}, "ceilings_on_the_rate": {"method": "A rough ceiling, as no path was searched: the equilibrium constant, times the rate at which the two products would rejoin if every collision of hard spheres 5 Å across did so, and at most kT/h. A barrier to rejoining, a change of spin or the need to line up makes the real rate lower, perhaps by powers of ten. It's the forward rate alone, in the high-pressure limit, so a small molecule at a reactor's pressure can be far slower, and a surface far faster. The rates aren't checked against measurements, and an error of 10 kJ/mol changes one 8-fold at 300 °C. The methods share their entropies, whose error can be tenfold too, and isn't in the spread.", "200 °C": {"log10_of_the_rate_per_s": {"ωB97M-V": 13.0, "PBE0-D3(BJ)": 13.0, "r²SCAN-D4": 13.0, "ωB97M(2)": 12.7}, "spread_across_methods_in_powers_of_ten": 0.3, "at the cap that kT/h sets": ["ωB97M-V", "PBE0-D3(BJ)", "r²SCAN-D4"]}, "300 °C": "In every method it's at the cap that kT/h sets, 10^13.1 per s, so the energies don't limit it.", "400 °C": "In every method it's at the cap that kT/h sets, 10^13.1 per s, so the energies don't limit it."}, "species": [{"species": "[Hf(vinyl)4]2", "name": "tetravinylhafnium dimer", "formula": "C16H24Hf2", "spin": "singlet", "starts_relaxed": {"by the learned potential": 112, "by DFT, until clearly higher": 4}, "in_PBE0-D3(BJ)": {"bonds_to_the_centre": [{"ligand": "vinyl", "count": 2, "distances_Å": {"Hf–C": 2.175}, "bond_order": 0.81, "relaxed_force_constant_N_per_m": 209, "ligand's_intrinsic_charge_e": -0.26}, {"ligand": "vinyl", "count": 1, "binds": "bridging", "distances_Å": {"Hf–C": [2.318, 2.497]}, "sum_of_those_bonds'_orders": 0.89, "ligand's_intrinsic_charge_e": -0.29}, {"ligand": "vinyl", "count": 1, "binds": "bridging", "distances_Å": {"Hf–C": [2.372, 2.407]}, "sum_of_those_bonds'_orders": 0.88, "ligand's_intrinsic_charge_e": -0.31}, {"ligand": "vinyl", "count": 1, "binds": "bridging", "distances_Å": {"Hf–C": [2.208, 3.045]}, "sum_of_those_bonds'_orders": 0.89, "ligand's_intrinsic_charge_e": -0.31}, {"ligand": "vinyl", "count": 2, "distances_Å": {"Hf–C": 2.234}, "bond_order": 0.77, "relaxed_force_constant_N_per_m": 176, "ligand's_intrinsic_charge_e": -0.39}, {"ligand": "vinyl", "count": 1, "distances_Å": {"Hf–C": 2.22}, "bond_order": 0.81, "relaxed_force_constant_N_per_m": 185, "ligand's_intrinsic_charge_e": -0.38}], "angles_degrees": {"C–Hf–C": [80, 81, 82, 90, 100, 101, 104, 121, 135, 163]}, "distance_between_the_centres_Å": 3.271, "bond_order_between_the_centres": 0.11, "centre's_charge_e": {"intrinsic": 1.29, "Bader": 2.31}, "dipole_moment_D": 1.19, "highest_filled_level_eV": -6.88, "orbital_gap_eV": 4.98, "zero_point_energy_kJ_per_mol": 866.1, "entropy_at_298_K_J_per_mol_K": 773, "strongest_harmonic_infrared_bands_[cm⁻¹,km/mol]": [[357, 83], [406, 84], [552, 70], [996, 74], [3095, 142]], "atoms_Å": "Hf 0.000 0.000 0.000; C 2.355 -2.619 -4.107; C 2.215 -2.470 -2.791; H 1.681 -2.110 -4.822; H 3.099 -3.223 -4.625; H 2.888 -2.987 -2.114; C -1.327 -2.634 -0.978; C -0.079 -2.162 -0.833; H -2.144 -2.018 -1.342; H -1.605 -3.660 -0.738; H 0.641 -2.885 -0.452; C -2.268 0.387 -2.416; C -0.960 0.505 -2.149; H -2.921 1.254 -2.512; H -2.749 -0.569 -2.595; H -0.639 1.550 -2.050; C 2.842 -0.008 -1.100; C 1.775 0.806 -1.036; H 3.722 0.205 -1.707; H 2.900 -0.926 -0.521; H 1.834 1.711 -1.642; Hf 0.521 -1.128 -3.025; C 0.567 1.448 -4.933; C 1.305 0.559 -4.262; H 0.995 2.206 -5.588; H -0.519 1.467 -4.861; H 2.385 0.656 -4.412; C 0.702 -0.816 2.984; C 0.985 -1.056 1.698; H -0.024 -0.065 3.284; H 1.171 -1.357 3.806; H 1.728 -1.842 1.534; C -0.457 2.148 1.317; C -1.435 1.314 0.966; H -0.544 3.090 1.855; H 0.607 1.937 1.067; H -2.463 1.548 1.222; C -1.752 -1.681 -5.197; C -0.928 -2.227 -4.298; H -2.423 -2.266 -5.826; H -1.792 -0.607 -5.362; H -0.969 -3.320 -4.238"}}, {"species": "Hf(vinyl)4", "name": "tetravinylhafnium", "formula": "C8H12Hf", "spin": "singlet", "starts_relaxed": {"by the learned potential": 48, "by DFT, until clearly higher": 3}, "in_PBE0-D3(BJ)": {"bonds_to_the_centre": [{"ligand": "vinyl", "count": 4, "distances_Å": {"Hf–C": 2.177}, "bond_order": 0.85, "relaxed_force_constant_N_per_m": 182, "ligand's_intrinsic_charge_e": -0.32}], "angles_degrees": {"C–Hf–C": [108, 110]}, "centre's_charge_e": {"intrinsic": 1.29, "Bader": 2.29}, "dipole_moment_D": 0.0, "highest_filled_level_eV": -7.44, "orbital_gap_eV": 6.38, "zero_point_energy_kJ_per_mol": 426.4, "entropy_at_298_K_J_per_mol_K": 500, "strongest_harmonic_infrared_bands_[cm⁻¹,km/mol]": [[539, 209], [976, 131], [1050, 65], [1436, 67], [3122, 112]], "atoms_Å": "Hf 0.000 0.000 0.000; C 0.471 2.020 -1.850; C -0.215 2.049 -0.704; H 1.027 1.127 -2.167; H 0.550 2.845 -2.558; H -0.742 2.963 -0.442; C -0.301 -2.575 -0.998; C -0.648 -1.402 -1.535; H 0.112 -2.645 0.017; H -0.392 -3.543 -1.489; H -1.056 -1.396 -2.542; C -2.441 0.052 1.325; C -1.238 -0.334 1.760; H -2.610 0.348 0.281; H -3.342 0.107 1.935; H -1.133 -0.620 2.803; C 2.269 0.506 1.520; C 2.100 -0.314 0.479; H 3.181 0.595 2.110; H 1.469 1.175 1.863; H 2.931 -0.950 0.182"}}], "notes_on_the_results": {"remarks": ["The dimer is bridged by 3 vinyl."]}, "run_times": ["search over shapes, conformers and spins, with the learned potential OrbMol-v2, 2 runs (21 to 42 atoms): 386 to 1,964 s each on 4 vCPUs (AMD EPYC).", "PBE0-D3(BJ) relaxations and vibrations, in the DFT code (42 atoms): 2,561 s on 32 vCPUs (AMD EPYC).", "single points in four functionals, with PBE0's charges and bond orders, in the DFT code (42 atoms): 286 s on 32 vCPUs (AMD EPYC).", "PBE0-D3(BJ) relaxations and vibrations, in the DFT code (21 atoms): 1,117 s on 8 vCPUs (AMD EPYC).", "single points in four functionals, with PBE0's charges and bond orders, in the DFT code (21 atoms): 208 s on 8 vCPUs (AMD EPYC).", "PBE0 single points without and with spin–orbit coupling, in the DFT code (42 atoms): 68 s on 16 vCPUs (AMD EPYC).", "PBE0 single points without and with spin–orbit coupling, in the DFT code (21 atoms): 18 s on 8 vCPUs (AMD EPYC)."]}